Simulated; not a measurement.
{"formula": "YZnGa", "space_group": "P6_3/mmc", "property": "relaxed structure and formation energy", "method": {"name": "r²SCAN", "program": "dft", "known_error": "On alloys and other crystals with few anions or none in our tests, it missed measured formation enthalpies by 0.05 eV per atom and volumes by 1.5% on average."}, "notes": ["A learned potential took the relaxation's first steps, and DFT finished it. No distortion of lower symmetry was looked for, except any that an order of spins or orbitals brings, so the crystal may be unstable against one.", "The hull is built from a list of measured and predicted phases of these elements, in the same method. Most of those were relaxed by a learned potential and then loosely by DFT, which in a few left the potential's cell as it was.", "In our tests the cohesive energies of 22 transition metals missed by 0.4 eV per atom on average, and a compound carries its elements' errors in proportion.", "The states at the Fermi level are averaged over about 0.1 eV.", "A real form can lie above another if it is made at high pressure or temperature. DFT can also misrank two forms, as r²SCAN puts rutile above anatase, and hcp Co above bcc."], "values": {"formation_energy_eV_per_atom": -0.653, "energy_above_hull_meV_per_atom": 24, "cohesive_energy_eV_per_atom": 3.46, "band_gap_eV": 0.0, "states_at_fermi_level_per_eV_per_atom": 0.39, "unenhanced_sommerfeld_coefficient_mJ_per_K2_per_mol_of_atoms": 0.91, "density_g_per_cm3": 6.18, "volume_Å3_per_atom": 20.08, "magnetic_order": "none", "dimensions_of_bonding": 3, "is_polar": false, "nearest_neighbours_Å": {"Zn–Ga": 2.51, "Y–Zn": 3.11}, "neighbours": {"Y": "6 Zn at 3.11 Å, 6 Ga at 3.11 Å and 2 Y at 3.67 Å", "Zn": "3 Ga at 2.51 Å and 6 Y at 3.11 Å", "Ga": "3 Zn at 2.51 Å and 6 Y at 3.11 Å"}, "lowest_mixture_of_other_formulas": [{"formula": "Y3Zn2Ga4", "space_group": "C2/m", "share_of_atoms": 0.5, "formation_energy_eV_per_atom": -0.684, "structure_is_from": "Alexandria"}, {"formula": "Y3Zn4Ga2", "space_group": "C2/m", "share_of_atoms": 0.5, "formation_energy_eV_per_atom": -0.582, "structure_is_from": "Alexandria"}], "energy_above_that_mixture_meV_per_atom": -20}, "structure": {"cell": {"a": 4.351, "c": 7.348}, "sites": [["Y", "2a", 0, 0, 0], ["Zn", "2c", "1/3", "2/3", 0.25], ["Ga", "2d", "1/3", "2/3", 0.75]], "relaxed_in": "r²SCAN", "before_relaxation": {"source": "a calculated one from the Materials Project", "space_group": "P6_3/mmc", "cell": {"a": 4.35, "c": 7.35}, "sites": [["Y", "2a", 0, 0, 0], ["Zn", "2c", "1/3", "2/3", 0.25], ["Ga", "2d", "1/3", "2/3", 0.75]]}}, "notes_on_the_results": {"notes": ["The formation energy is relative to hcp Y (ferromagnetic in r²SCAN, unlike the real metal; the moments lower it by about 40 meV per atom), hcp Zn and α-Ga.", "The crystal lies 24 meV per atom above another structure of this formula, one built by analogy with a form of ErZnGa, in space group P6_3mc. That structure has a formation energy of −0.677 eV per atom and 19.9 Å³ per atom, and is listed with 6 atoms in its primitive cell. On its own mesh of k-points, that structure's gap is zero in r²SCAN.", "The relaxed crystal is itself among the listed phases, one from the Materials Project, and the Materials Project or the COD lists a sample in its space group.", "No lower state came from starting with parallel or opposed spins."]}, "run_times": {"relaxation_and_ground_state": ["r²SCAN single point, 12 runs: from 3 s (6 atoms, 384 k-points, light settings) to 65 s (12 atoms, 160 k-points, spin-polarised, light settings) on 4 vCPUs, summing to 5.2 min.", "r²SCAN single point (12 atoms, 256 k-points, spin-polarised, light settings): 33 s on 16 vCPUs (AMD EPYC).", "r²SCAN relaxation (6 atoms, 405 k-points, 4 steps): 20 s on 4 vCPUs (Intel Xeon).", "r²SCAN single point with band energies (6 atoms, 486 k-points, bands at 155 k-points): 16 s on 4 vCPUs (Intel Xeon).", "Together these used 32 vCPU-minutes."]}}